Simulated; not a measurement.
{"formula": "Fe4BiSb12", "space_group": "Im-3", "property": "magnetic ground state among collinear orders", "method": {"name": "r²SCAN", "program": "dft", "known_error": "On metals of V to Ni other than oxides and halides in our tests, it told rightly whether a magnet has a net moment or is an antiferromagnet in 82 of 96, made strong magnets' net moments 14% too large on average, and gave moments to 13 of 22 that have no magnetic order. Its competing phases and elements may have used any of our builds. Put on one zero, their energies agreed within 0.13 meV per atom in nine of ten, but about one magnetic run in fifty ended in another state."}, "notes": ["The moments are spins alone, and a site's is that within a sphere whose radius is about 0.4 of its atom's shortest bond.", "The values with spin–orbit coupling rest on a further run, with no atom moved and the spins started along c. All the others leave it out.", "r²SCAN puts the magnetic metals Cr, Fe and Co too low in energy beside many of their compounds, so one that has been made can seem unstable, most of all where that element is among its competing phases.", "Plain r²SCAN's moments in the antiferromagnetic metals that we tested were about right where the measured ones are large, but 1 to 2 μB too high where those are about 2 μB or less. Plain r²SCAN also gives moments, small or large, to many metals that have no magnetic order."], "caution": "Some of these results are doubtful; see the notes after them.", "structure": {"cell": {"a": 9.286}, "sites": [["Fe", "8c", 0.25, 0.25, 0.25], ["Bi", "2a", 0, 0, 0], ["Sb", "24g", 0, 0.157, 0.3362]], "relaxed_in": "r²SCAN", "starting_structure": "a calculated one from the Alexandria database"}, "values": {"magnetic_order": "antiferromagnetic", "kind_of_order_is_decided_in_this_method": true, "net_moment_μB_per_formula_unit": 0.0, "site_moments_μB": {"Fe": [1.9, -1.9]}, "with_spin_orbit": {"sizes_of_spin_moments_μB": {"Fe": 1.86}}, "without_it_on_the_same_k_points": {"sizes_of_spin_moments_μB": {"Fe": 1.88}}, "list_of_orders": [{"order": "the ground state's order (spins opposed in all of the Fe–Fe pairs at 4.63 Å)", "energy_meV_per_magnetic_atom": -65}, {"order": "spins opposed in 2/3 of the Fe–Fe pairs at 4.63 Å", "energy_meV_per_magnetic_atom": -48}, {"order": "spins opposed in half of the Fe–Fe pairs at 4.63 Å", "energy_meV_per_magnetic_atom": -42}, {"order": "spins opposed in 1/3 of the Fe–Fe pairs at 4.63 Å", "energy_meV_per_magnetic_atom": -39}, {"order": "parallel spins (1.4 μB on Fe)", "energy_meV_per_magnetic_atom": 0}]}, "ground_state": {"method": "r²SCAN", "program": "dft", "energy_above_hull_meV_per_atom": 100}, "notes_on_the_results": {"notes": ["By their coarse meshes of k-points, the list's energies can be several meV off.", "Spins are opposed in all of the Fe–Fe pairs at 4.64 Å and in none at 6.57 Å. The spins form alternating (111) layers, 2.7 Å apart.", "This is the lowest state found from ten collinear starts. The list's distances and energies, per Fe, are from rougher runs with fewer k-points, on the structure relaxed from parallel spins. With the two compared states relaxed and with the full k-points, this state lies 68 meV per Fe below parallel spins. The list leaves out the state without moments, which lies at +308."]}}